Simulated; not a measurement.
{"formula": "BaZnBi3", "space_group": "Pmn2_1", "property": "plasma frequency and Fermi velocity", "method": {"name": "r²SCAN+rVV10", "program": "The DFT code and BoltzTraP2 26.3.1", "known_error": "In our tests on 28 metals, its plasma frequencies missed the measured ones by 13% in the median and were mostly too high, most of all in the magnets Fe and FeSn, at 1.7 and 2.6 times the measured."}, "notes": ["BoltzTraP2 interpolated the bands from 305 irreducible k-points. The sums over the Fermi surface are at 300 K, without spin–orbit coupling. The plasma frequency is Drude's, unscreened. All electrons are taken to have one mean free path λ, which isn't calculated. Correlations that make electrons heavier are left out."], "structure": {"cell": {"a": 6.931, "b": 6.952, "c": 6.68}, "sites": [["Ba", "2a", 0, 0.2102, 0], ["Zn", "2a", 0, 0.6169, 0.3207], ["Bi", "2a", 0, 0.898, 0.6081], ["Bi", "4b", 0.2508, 0.3073, 0.4759]], "relaxed_in": "r²SCAN+rVV10", "starting_structure": "a calculated one from the Alexandria database"}, "values": {"plasma_frequency_eV": 3.38, "rms_fermi_velocity_1e5_m_per_s": 6.41, "resistivity_times_mean_free_path_1e-16_ohm_m2": 28.8, "lowest_plasma_frequency_eV": 2.74, "highest_plasma_frequency_eV": 4.31, "resistivity_times_mean_free_path_along_best_axis_1e-16_ohm_m2": 18.3, "resistivity_times_mean_free_path_along_worst_axis_1e-16_ohm_m2": 41.0}, "ground_state": {"method": "r²SCAN+rVV10", "program": "dft", "energy_above_hull_meV_per_atom": 105, "magnetic_order": "none"}, "notes_on_the_results": {"notes": ["The plasma frequency is 4.31 eV along a, 2.86 along c and 2.74 along b, with a root mean square of 3.38. On their own k-mesh, these sums have 0.34 states per eV and atom at the Fermi level.", "The resistivity times λ is 18.3 × 10⁻¹⁶ Ω m² along a, 39.9 along c and 41.0 along b, with a harmonic mean of 28.8."]}, "run_times": {"this_property": ["r²SCAN+rVV10 single point with band energies, 5 runs (10 atoms, 128 k-points): from 13 s (bands at 54 k-points) to 43 s (bands at 320 k-points) on 16 vCPUs (AMD EPYC), summing to 2.4 min.", "BoltzTraP2, band interpolation and Boltzmann transport, 3 runs (10 atoms, 6 bands): from 4 s (54 irreducible k-points) to 4 s (305 irreducible k-points) on 4 vCPUs (AMD EPYC), summing to 12 s.", "Together these used 39 vCPU-minutes."]}}